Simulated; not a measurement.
{"formula": "Ca2MgIn5", "space_group": "I4/mmm", "property": "relaxed structure and formation energy", "method": {"name": "r²SCAN", "program": "dft", "known_error": "On alloys and other crystals with few anions or none in our tests, it missed measured formation enthalpies by 0.05 eV per atom and volumes by 1.5% on average. Its competing phases and elements may have used any of our builds. Put on one zero, their energies agreed within 0.13 meV per atom in nine of ten, but about one magnetic run in fifty ended in another state."}, "notes": ["A learned potential took the relaxation's first steps, and DFT finished it. No distortion of lower symmetry was looked for, except any that an order of spins or orbitals brings, so the crystal may be unstable against one.", "The hull is built from a list of measured and predicted phases of these elements, in the same method. Most of those were relaxed by a learned potential and then loosely by DFT, which in a few left the potential's cell as it was.", "The states at the Fermi level are averaged over about 0.1 eV.", "A label such as In1 counts that element's sites, in the structure's order.", "The formation energy is relative to fcc Ca, hcp Mg and tetragonal In.", "Our list of phases has no other structure of this formula, so none was compared."], "structure": {"cell": {"a": 6.628, "c": 9.218}, "sites": [["Ca", "4c", 0, 0.5, 0], ["Mg", "2a", 0, 0, 0], ["In", "2b", 0, 0, 0.5], ["In", "8f", 0.25, 0.25, 0.25]], "relaxed_in": "r²SCAN", "before_relaxation": {"source": "a calculated one from the Alexandria database", "space_group": "I4/mmm", "cell": {"a": 6.716, "c": 9.178}, "sites": [["Ca", "4c", 0, 0.5, 0], ["Mg", "2a", 0, 0, 0], ["In", "2b", 0, 0, 0.5], ["In", "8f", 0.25, 0.25, 0.25]]}}, "values": {"formation_energy_eV_per_atom": -0.394, "energy_above_hull_meV_per_atom": 85, "cohesive_energy_eV_per_atom": 2.63, "band_gap_eV": 0.0, "states_at_fermi_level_per_eV_per_atom": 0.4, "unenhanced_sommerfeld_coefficient_mJ_per_K2_per_mol_of_atoms": 0.95, "density_g_per_cm3": 5.57, "volume_Å3_per_atom": 25.31, "magnetic_order": "none", "dimensions_of_bonding": 3, "is_polar": false, "nearest_neighbours_Å": {"Ca–In": 3.29, "In–In": 3.29, "Mg–In": 3.29}, "neighbours": {"Ca": "10 In (8 at 3.29 and 2 at 3.31 Å) and 2 Mg at 3.31 Å [cuboctahedron]", "Mg": "8 In at 3.29 Å and 4 Ca at 3.31 Å [cuboctahedron]", "In1": "8 In at 3.29 Å and 4 Ca at 3.31 Å [cuboctahedron]", "In2": "2 Mg at 3.29 Å, 4 Ca at 3.29 Å and 6 In (2 at 3.29 and 4 at 3.31 Å) [cuboctahedron]"}, "lowest_mixture_of_other_formulas": [{"formula": "CaIn2", "space_group": "P6_3/mmc", "share_of_atoms": 0.75, "formation_energy_eV_per_atom": -0.594, "structure_is_from": "the Materials Project"}, {"formula": "MgIn", "space_group": "P4/mmm", "share_of_atoms": 0.25, "formation_energy_eV_per_atom": -0.136, "structure_is_from": "the Materials Project"}], "energy_above_that_mixture_meV_per_atom": 85}, "notes_on_the_results": {"notes": ["No moments survive from a start with parallel spins."]}, "run_times": {"relaxation_and_ground_state": ["The learned potential PET-MAD, first guess at the structure, which DFT may not use (8 atoms): 9 s on 4 vCPUs (AMD EPYC).", "r²SCAN single point, 4 runs (8 atoms): from 8 s (192 k-points, light settings) to 13 s (192 k-points, spin-polarised, light settings) on 4 vCPUs (AMD EPYC), summing to 45 s.", "r²SCAN relaxation (8 atoms, 192 k-points, 4 steps): 15 s on 4 vCPUs (AMD EPYC).", "r²SCAN relaxation (8 atoms, 432 k-points, 4 steps): 7 s on 16 vCPUs (AMD EPYC).", "r²SCAN single point with band energies (8 atoms, 6×6×6 k-mesh, bands at 106 k-points): 20 s on 4 vCPUs (AMD EPYC).", "Together these used 7.8 vCPU-minutes."]}}